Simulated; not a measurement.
{"material": "amorphous B₇₄H₁₈N₈ at 2.446 g/cm³", "nominal_atomic_percent": {"B": 74.0, "H": 18.0, "N": 8.0}, "how_its_cells_were_made": "Learned potentials (NEPs) cooled 6 melts of about 113 atoms (starting temperature 2300 to 3400 K) at 5.1 to 21 K/ps, at the stated density. Of several coolings of each, the amorphous one of lowest energy was annealed by the learned potential PET-MAD. The amorphous ones were 6 from NEP89. VASP, in r²SCAN+rVV10 without spin, then relaxed each glass's atoms at 0 K. Springs hindered gas molecules from forming while it was hot. The density is an input. So fast a quench leaves far more dangling bonds than a real film has, and the composition may really crystallise or unmix.", "cell": "Number 5 of 6. One cell's values scatter about the glass's.", "atoms_in_the_cell": {"B": 83, "H": 20, "N": 9}, "structure": {"method": "A learned potential's quench, last relaxed in r²SCAN+rVV10 by our DFT code.", "cubic_cell_side_angstrom": 8.914, "positions_angstrom": {"B": [[0.04, 0.28, 3.26], [3.5, 5.98, 2.69], [2.67, 6.1, 7.7], [8.24, 1.33, 2.22], [4.32, 3.42, 4.62], [7.37, 4.34, 7.89], [2.57, 3.74, 4.33], [7.16, 8.45, 0.88], [0.68, 0.57, 8.65], [3.98, 4.15, 0.17], [4.62, 6.65, 5.4], [2.03, 1.33, 0.27], [4.31, 1.97, 7.53], [1.13, 4.23, 0.43], [5.59, 4.27, 3.87], [5.34, 3.34, 0.78], [7.88, 1.59, 5.72], [5.18, 4.71, 5.56], [5.41, 1.73, 0.06], [3.27, 6.03, 6.11], [0.24, 3.95, 7.31], [0.31, 8.22, 7.54], [4.64, 0.59, 1.21], [5.75, 5.88, 4.38], [3.47, 4.12, 5.81], [2.96, 6.69, 4.3], [8.91, 8.04, 0.39], [0.47, 7.02, 1.84], [6.74, 2.02, 2.73], [5.12, 5.52, 2.84], [3.47, 3.43, 7.63], [0.74, 1.21, 4.63], [1.68, 7.78, 4.12], [8.14, 5.55, 5.18], [8.73, 4.08, 1.51], [7.97, 5.6, 1.84], [3.82, 1.48, 2.43], [2.65, 1.96, 7.79], [2.44, 4.66, 6.87], [2.21, 5.14, 3.34], [5.32, 2.02, 1.78], [5.16, 3.34, 8.02], [3.87, 5.81, 0.06], [2.99, 0.48, 1.36], [8.45, 3.37, 8.83], [7.81, 4.18, 6.2], [1.08, 2.91, 4.37], [7.19, 0.43, 3.21], [2.12, 5.3, 5.08], [6.82, 5.87, 8.89], [0.83, 5.37, 2.07], [7.25, 4.36, 0.66], [6.97, 3.33, 3.71], [0.87, 1.91, 2.92], [0.73, 8.0, 5.94], [6.23, 2.1, 6.1], [1.18, 6.77, 7.12], [2.41, 3.11, 0.35], [4.73, 8.79, 6.62], [6.8, 7.74, 5.6], [6.18, 3.8, 6.69], [6.65, 1.67, 4.41], [8.38, 3.0, 2.72], [0.62, 5.17, 4.17], [3.83, 4.22, 3.01], [4.57, 6.89, 3.66], [7.73, 6.97, 0.88], [8.02, 0.39, 4.63], [2.26, 1.97, 1.84], [7.34, 1.04, 7.14], [8.25, 0.7, 0.74], [6.79, 0.9, 8.7], [4.83, 1.82, 4.87], [8.04, 8.71, 6.17], [0.1, 2.86, 5.81], [8.39, 3.88, 4.47], [8.27, 1.79, 8.47], [3.62, 0.72, 8.59], [8.73, 5.61, 6.93], [1.29, 5.15, 7.94], [0.71, 6.3, 5.49], [8.06, 6.88, 8.03], [3.81, 3.17, 1.75]], "H": [[5.24, 8.48, 1.35], [7.09, 7.32, 7.51], [3.76, 7.49, 1.32], [6.64, 0.02, 7.81], [2.46, 8.46, 1.8], [2.97, 1.22, 4.25], [0.22, 1.34, 7.65], [2.35, 6.7, 1.14], [5.62, 5.75, 1.82], [2.02, 1.71, 6.83], [7.31, 5.55, 2.78], [6.24, 4.03, 1.38], [5.38, 7.33, 8.57], [4.93, 7.92, 3.22], [6.64, 8.41, 2.68], [7.48, 6.93, 3.84], [2.46, 0.23, 5.72], [3.55, 7.58, 7.89], [4.05, 0.02, 3.91], [5.32, 6.11, 7.53]], "N": [[3.35, 6.56, 1.31], [4.87, 1.32, 6.33], [7.08, 6.53, 4.69], [5.37, 6.31, 8.53], [3.91, 1.04, 3.9], [1.63, 0.05, 5.16], [5.43, 7.8, 5.9], [0.72, 7.91, 3.03], [3.84, 8.53, 7.66]]}}, "density": {"method": "It's an input.", "g_per_cm3": 2.45}, "pressure": {"method": "The static pressure at that density, in r²SCAN+rVV10 by our DFT code.", "known_error": "It was within 1.5 GPa of VASP's in 19 films. It depends on the quench, and isn't a prediction of a deposited film's stress.", "caution": "Some of these results are doubtful; see the notes after them.", "gpa": 15.7, "notes_on_the_results": {"caution": ["At this density the quenched network is strongly compressed, so the values below aren't those of a film that is free of stress."]}}, "thermal_conductivity": {"method": "Calculated by the harmonic theory of Allen and Feldman, in r²SCAN+rVV10 without spin, by our plane-wave PAW DFT code. That relaxed the cell's atoms again at its volume, to 0.003 eV/Å, and found its force constants by perturbation theory, at 500 eV and the k-point (¼, ¼, ¼). They were interpolated to 4×4×4 wavevectors. The long-ranged forces of the Born charges are left out in this cell, where the filled and empty levels at that k-point, which may be a defect's, lie within 0.5 eV, and the levels there are smeared by 0.05 eV. A mode's diffusivity sums its couplings to the others by the heat flux, and we gave that sum's delta function a Gaussian's standard deviation of 2.2 meV, which is four spacings of the lower half of the modes. The modes have Bose–Einstein statistics, and the structure is frozen at every temperature. Anharmonicity, the long free paths of sound waves, any electrons' heat and a film's interfaces are left out.", "known_error": "It failed its check, and can read far too low. For 17 films of silicon nitride, silicon and carbon at room temperature, it gave a median 0.7 of the measured value, and 0.4 to 1.0 for eight in ten. It told them apart no better than one constant does. Hydrogenated silicon came out at a third of the measured value, and a bulk diamond-like carbon at under a tenth. Three carbon films read 0.8 to 1.5 at room temperature, and 0.4 to 0.9 at 100 K.", "cautions": ["Some of these results are doubtful; see the notes after them."], "at_300_k_w_per_m_k": 1.48, "along_x_y_and_z_at_300_k_w_per_m_k": [1.52, 1.45, 1.47], "by_temperature_w_per_m_k": {"100 K": 0.426, "150 K": 0.752, "200 K": 1.04, "250 K": 1.29, "300 K": 1.48, "400 K": 1.75, "500 K": 1.92, "600 K": 2.02}, "notes_on_the_results": {"cautions": ["In this cell, halving or doubling the Gaussian changes the value at 100 K by 26%."]}}, "run_times": ["r²SCAN+rVV10 relaxation, perturbation theory and Allen–Feldman sums in our DFT code (112 atoms): 343 s on 16 vCPUs (AMD EPYC)."]}